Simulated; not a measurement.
{"formula": "Zr5C4", "space_group": "R-3m", "property": "plasma frequency and Fermi velocity", "method": {"name": "r²SCAN", "program": "The DFT code and BoltzTraP2 26.3.1", "known_error": "In our tests on 28 metals, its plasma frequencies missed the measured ones by 13% in the median and were mostly too high, most of all in the magnets Fe and FeSn, at 1.7 and 2.6 times the measured."}, "notes": ["BoltzTraP2 interpolated the bands from 595 irreducible k-points. The sums over the Fermi surface are at 300 K, without spin–orbit coupling. The plasma frequency is Drude's, unscreened. All electrons are taken to have one mean free path λ, which isn't calculated. Correlations that make electrons heavier are left out.", "These are the figures of the magnetic order that is given, and can change much with that order."], "values": {"plasma_frequency_eV": 2.58, "rms_fermi_velocity_1e5_m_per_s": 3.89, "resistivity_times_mean_free_path_1e-16_ohm_m2": 30.8, "lowest_plasma_frequency_eV": 1.32, "highest_plasma_frequency_eV": 3.02, "resistivity_times_mean_free_path_along_best_axis_1e-16_ohm_m2": 23.0, "resistivity_times_mean_free_path_along_worst_axis_1e-16_ohm_m2": 95.8}, "structure": {"cell": {"a": 3.346, "c": 40.579}, "sites": [["Zr", "3a", 0, 0, 0], ["Zr", "6c", 0, 0, 0.2029], ["Zr", "6c", 0, 0, 0.3986], ["C", "6c", 0, 0, 0.1019], ["C", "6c", 0, 0, 0.2996]], "relaxed_in": "r²SCAN", "starting_structure": "a calculated one, made by putting other elements into a structure from the Materials Project or the Crystallography Open Database and relaxing it with the learned potential PET-OMat"}, "ground_state": {"method": "r²SCAN", "program": "dft", "energy_above_hull_meV_per_atom": 49, "magnetic_order": "antiferromagnetic"}, "notes_on_the_results": {"notes": ["The plasma frequency is 3.02 eV in the ab plane and 1.32 along c, with a root mean square of 2.58. On their own k-mesh, these sums have 0.25 states per eV and atom at the Fermi level.", "The resistivity times λ is 23.0 × 10⁻¹⁶ Ω m² in the ab plane and 95.8 along c, with a harmonic mean of 30.8.", "The remaining notes are on the crystal's structure and ground state.", "Each spin is spread over several atoms or lies between them. The spin density's absolute value adds up to 0.79 μB per formula unit, and the moments within atomic spheres, without their signs, to 0.19. The state that counts as parallel spins has a net moment of 0.38 μB per formula unit. DFT often gives a metal weak moments that the real one lacks, so this one's may not be real."]}, "run_times": {"this_property": ["r²SCAN single point with band energies, 2 runs (18 atoms, 512 k-points, spin-polarised): 76 s (bands at 40 k-points) and 86 s (bands at 88 k-points) on 4 vCPUs (Intel Xeon).", "r²SCAN single point with band energies, 5 runs (18 atoms, 512 k-points, spin-polarised): from 43 s (bands at 320 k-points) to 3.4 min (bands at 256 k-points) on 16 vCPUs (Intel Xeon), summing to 8.4 min.", "BoltzTraP2, band interpolation and Boltzmann transport, 4 runs (18 atoms, 12 bands): from 4 s (40 irreducible k-points) to 6 s (595 irreducible k-points) on 4 vCPUs, summing to 19 s.", "Together these used 2.5 vCPU-hours."]}}